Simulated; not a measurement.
{"formula": "RhPt2Ge4", "space_group": "R-3m", "property": "relaxed structure and formation energy", "method": {"name": "r²SCAN", "program": "our DFT code", "known_error": "On alloys and other crystals with few anions or none in our tests, it missed measured formation enthalpies by 0.05 eV per atom and volumes by 1.5% on average. Its competing phases and elements may have used any of our builds. Put on one zero, their energies agreed within 0.13 meV per atom in nine of ten, but about one magnetic run in fifty ended in another state."}, "notes": ["A learned potential took the relaxation's first steps, and DFT finished it. No distortion of lower symmetry was looked for, except any that an order of spins or orbitals brings, so the crystal may be unstable against one.", "The values with spin–orbit coupling rest on a further run, with no atom moved. All the others leave it out. In our tests on six compounds, our DFT code and VASP differed by 0.01 eV per atom on average in the coupling's effect on the formation energy.", "The hull is built from a list of measured and predicted phases of these elements, in the same method. Most of those were relaxed by a learned potential and then loosely by DFT, which in a few left the potential's cell as it was.", "In our tests the cohesive energies of 22 transition metals missed by 0.4 eV per atom on average, and a compound carries its elements' errors in proportion.", "The states at the Fermi level are averaged over about 0.1 eV.", "A label such as Ge1 counts that element's sites, in the structure's order.", "The formation energy is relative to fcc Rh, fcc Pt and diamond Ge.", "Our list of phases has no other structure of this formula, so none was compared."], "values": {"formation_energy_eV_per_atom": -0.367, "energy_above_hull_meV_per_atom": 104, "cohesive_energy_eV_per_atom": 4.98, "band_gap_eV": 0.0, "states_at_fermi_level_per_eV_per_atom": 0.34, "unenhanced_sommerfeld_coefficient_mJ_per_K2_per_mol_of_atoms": 0.79, "density_g_per_cm3": 10.81, "volume_Å3_per_atom": 17.19, "magnetic_order": "none", "formation_energy_with_spin_orbit_eV_per_atom": -0.353, "band_gap_with_spin_orbit_eV": 0.0, "states_at_fermi_level_with_spin_orbit_per_eV_per_atom": 0.34, "dimensions_of_bonding": 3, "is_polar": false, "nearest_neighbours_Å": {"Pt–Ge": 2.47, "Rh–Ge": 2.56}, "neighbours": {"Rh": "6 Ge at 2.56 Å and 2 Pt at 2.70 Å", "Pt": "7 Ge (3 at 2.47, 1 at 2.64 and 3 at 2.72 Å) and 1 Rh at 2.70 Å", "Ge1": "4 Pt (3 at 2.47 and 1 at 2.64 Å) and 3 Ge at 2.80 Å", "Ge2": "3 Rh at 2.56 Å and 3 Pt at 2.72 Å"}, "shortest_distances_of_other_pairs_Å": {"Rh–Rh": 3.92, "Pt–Pt": 3.92}, "lowest_mixture_of_other_formulas": [{"formula": "RhPtGe2", "space_group": "P2_1/m", "share_of_atoms": 0.571, "formation_energy_eV_per_atom": -0.569, "structure_is_from": "OQMD"}, {"formula": "Pt2Ge3", "space_group": "Pnma", "share_of_atoms": 0.357, "formation_energy_eV_per_atom": -0.408, "structure_is_from": "the Materials Project"}, {"formula": "Ge", "share_of_atoms": 0.071}], "energy_above_that_mixture_meV_per_atom": 104}, "structure": {"cell": {"a": 3.923, "c": 27.087}, "sites": [["Rh", "3a", 0, 0, 0], ["Pt", "6c", 0, 0, 0.0995], ["Ge", "6c", 0, 0, 0.1971], ["Ge", "6c", 0, 0, 0.3772]], "relaxed_in": "r²SCAN", "before_relaxation": {"source": "a calculated one from the Alexandria database", "space_group": "R-3m", "cell": {"a": 3.968, "c": 27.333}, "sites": [["Rh", "3a", 0, 0, 0], ["Pt", "6c", 0, 0, 0.0994], ["Ge", "6c", 0, 0, 0.1974], ["Ge", "6c", 0, 0, 0.3772]]}}, "notes_on_the_results": {"notes": ["No lower state came from starting with parallel or opposed spins."]}, "run_times": {"relaxation_and_ground_state": ["The learned potential PET-MAD, first guess at the structure, which DFT may not use (7 atoms): 10 s on 4 vCPUs (Intel Xeon).", "Our DFT code, r²SCAN single point, 8 runs: from 14 s (7 atoms, 338 k-points, spin-polarised, light settings) to 27 s (14 atoms, 169 k-points, spin-polarised, light settings) on 4 vCPUs (Intel Xeon), summing to 2.4 min.", "Our DFT code, r²SCAN single point (14 atoms, 196 k-points, spin-polarised, light settings): 24 s on 16 vCPUs (Intel Xeon).", "Our DFT code, r²SCAN relaxation (7 atoms, 392 k-points, 5 steps): 21 s on 4 vCPUs (Intel Xeon).", "Our DFT code, r²SCAN single point with band energies (7 atoms, 432 k-points, bands at 276 k-points): 14 s on 16 vCPUs (Intel Xeon).", "Our DFT code, r²SCAN single point with density of states (7 atoms, 200 k-points, 1,600-point k-mesh for the density of states): 22 s on 4 vCPUs (Intel Xeon).", "Our DFT code, r²SCAN+SOC single point with density of states (7 atoms, 200 k-points, 1,600-point k-mesh for the density of states): 24 s on 16 vCPUs (Intel Xeon).", "Together these used 30 vCPU-minutes."]}}